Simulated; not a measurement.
{"material": "Cu(001) on Sr-ended SrHfO₃(101) (orthorhombic perovskite structure)", "family": "metal films on oxides and halides", "design": {"metal": "Cu(001)", "substrate": "SrHfO3(101):Sr"}, "interface": "Cu(001) on Sr-ended SrHfO₃(101) (orthorhombic perovskite structure)", "metal_structure": "fcc", "model": "A clean film on a clean face, at 0 K. It is strained to a common cell with at least six of its atoms to a layer, and never to a smaller one or a multiple of that, even where the two lattices match, so it usually meets the face at many different sites. The work of adhesion is the work to part them, or twice the metal's surface energy if that is less. The contact angle follows from it by the Young–Dupré equation.", "method": "r²SCAN+rVV10 with PAW at 450 eV, in the DFT code. The learned potential PET-MAD searched for the face's reconstruction and the film's placing, and DFT relaxed the lowest that it found, with the ceramic's lower half held and the film's outer layers rigid. There is no dipole correction. Each material's crystal and surface energy, and an insulator's band edges, were calculated once beforehand, and aren't among this design's timed runs.", "check_against_measurements": {"summary": "The work of adhesion was compared with published wetting, mostly read at second hand (Harding 1970, Ogino 1973, Li 1992, Gladkikh 2015, and others). Nearly all is of liquid drops, whose works were divided by 0.78, the median ratio of the liquids' measured tensions to the calculated surface energies. On 46 pairs, changes were 0.73 J/m² off, against 0.84 for predicting none, but changes of substrate alone were no better than predicting none, and Fe, Co and Ni on silica came out about 1 J/m² too low. So the least change is supported only for a change of metal. A single contact angle, fitted to all pairs, does better, at 0.60. Pairs that reacted in the laboratory were left out, though some are allowed here, such as Ti on MgO. The angle was not scored, and the height and the barrier are unchecked. Three pairs that were found later, on Y₂O₃ and BaTiO₃, were missed by 0.4 to 0.6 J/m², and leave those figures nearly as they are. Only 16 of the listed crystals were compared, so the rest are unchecked, as are films of Sb, Bi and compounds.", "properties": {"work of adhesion": {"bar": "missed, with an error in a change of 0.73 J/m² where at most 0.45 was allowed, and 73% of signs right where 80% were needed", "least_change_taken_as_resolved": "0.8 J/m²"}}, "failed": {"a work of adhesion's change between two substrates": "an error in a change of 0.68 J/m², against a bar of 0.45 and 0.60 for predicting no change"}}, "warnings": ["This face's ending names its highest atoms, or an ionic crystal's highest cation, which needn't make up its whole outer plane."], "work_of_adhesion_J_per_m2": 1.02, "work_to_part_J_per_m2": 1.02, "work_to_part_before_sides_relax_J_per_m2": 1.43, "work_to_part_by_PET_MAD_J_per_m2": 0.72, "given_back_as_sides_relax_J_per_m2": {"film": 0.34, "ceramic": 0.07}, "contact_angle_degrees": 120, "metal_surface_energy_J_per_m2": 2.02, "ceramic_surface_energy_mean_of_both_faces_J_per_m2": 1.5, "first_layer_above_highest_ceramic_atom_angstrom": 2.31, "first_layer_to_nearest_ceramic_atom": {"Cu–O": {"least_angstrom": 2.05, "mean_angstrom": 2.88, "film_atoms": 10, "film_atoms_near_the_least": 4, "near_means_within_angstrom": 0.35}, "Cu–Hf": {"least_angstrom": 4.11, "mean_angstrom": 4.64, "film_atoms": 10, "film_atoms_near_the_least": 4, "near_means_within_angstrom": 0.35}, "Cu–Sr": {"least_angstrom": 2.88, "mean_angstrom": 3.08, "film_atoms": 10, "film_atoms_near_the_least": 8, "near_means_within_angstrom": 0.35}}, "in_the_top_angstrom_of_a_cell_of_the_bare_face": "4 O and 4 Sr", "area_angstrom2": 66.4, "film_principal_strains": [0.0244, 0.0222], "angle_as_laid_between_film_shortest_in_plane_bond_and_face_shortest_repeat_degrees": 18.4, "k_mesh": [3, 3, 1], "electron_barrier_with_HSE06_edges_eV": 2.38, "ceramic_HSE06_gap_on_its_mesh_eV": 5.88, "barrier_range_over_the_middle_atoms_eV": 0.35, "barrier_definition": "The bulk's HSE06 conduction edge, lined up on the electrostatic potential at the slab's middle atoms, less the slab's r²SCAN+rVV10 Fermi level. The range is the span of those atoms' line-ups. That span is between single sites of a thin, relaxed slab, and isn't the mean's error. In 173 test designs the innermost atoms alone moved the mean by at most about 0.25 eV.", "bulk_HSE06_and_r2SCAN_edges_seconds_on_16_CPUs": 79, "crystals": ["SrHfO₃ is indexed in Pnma, with a = 5.781 Å, b = 8.139 Å, c = 5.754 Å, as DFT relaxed it. It started from the Materials Project's entry mp-3378, which PET-MAD relaxed first."], "structure_relaxed_by_PET_MAD": {"cell_angstrom": [[0.0, 8.139, 0.0], [-8.156, 0.0, 0.0], [0.0, 0.0, 29.187]], "elements": ["O", "O", "O", "O", "Hf", "Hf", "Hf", "Hf", "O", "O", "O", "O", "Sr", "Sr", "O", "O", "O", "O", "Sr", "Sr", "O", "O", "O", "O", "Hf", "Hf", "Hf", "Hf", "O", "O", "O", "O", "Sr", "Sr", "O", "O", "O", "O", "Sr", "Sr", "O", "O", "O", "O", "Hf", "Hf", "Hf", "Hf", "O", "O", "O", "O", "Sr", "Sr", "O", "O", "O", "O", "Sr", "Sr", "Cu", "Cu", "Cu", "Cu", "Cu", "Cu", "Cu", "Cu", "Cu", "Cu", "Cu", "Cu", "Cu", "Cu", "Cu", "Cu", "Cu", "Cu", "Cu", "Cu", "Cu", "Cu", "Cu", "Cu", "Cu", "Cu", "Cu", "Cu", "Cu", "Cu", "Cu", "Cu", "Cu", "Cu", "Cu", "Cu", "Cu", "Cu", "Cu", "Cu"], "positions_angstrom": [[-6.122, 2.038, 5.5], [-4.033, 4.129, 5.71], [-4.033, 8.087, 5.711], [-1.865, 6.107, 5.634], [-6.05, 0.064, 5.914], [-2.015, 8.111, 5.94], [-2.015, 4.103, 5.939], [-6.05, 4.012, 5.914], [-2.011, 2.037, 6.118], [-8.111, 0.047, 6.132], [-8.111, 4.029, 6.132], [-6.13, 6.108, 6.062], [-4.105, 6.106, 7.646], [-8.143, 6.106, 7.68], [-5.843, 3.756, 7.849], [-5.844, 0.319, 7.849], [-2.254, 7.852, 7.866], [-2.255, 4.36, 7.866], [-8.049, 2.038, 7.774], [-3.907, 2.037, 7.86], [-1.764, 2.035, 9.518], [-8.105, 4.385, 9.659], [-8.106, 7.824, 9.66], [-5.722, 6.105, 9.631], [-1.977, 0.008, 9.923], [-6.075, 0.005, 9.916], [-6.074, 4.066, 9.916], [-1.978, 4.063, 9.923], [-6.416, 2.035, 10.115], [-4.029, 0.302, 10.154], [-4.029, 3.768, 10.154], [-2.215, 6.104, 10.237], [-0.006, 6.111, 11.787], [-4.138, 6.092, 11.848], [-1.792, 3.736, 11.947], [-1.74, 0.329, 11.948], [-6.288, 7.833, 11.951], [-6.24, 4.395, 11.952], [-3.9, 2.035, 11.976], [-8.029, 2.033, 12.038], [-5.799, 2.032, 13.652], [-4.003, 4.307, 13.901], [-4.002, 7.851, 13.748], [-1.654, 6.101, 13.681], [-6.037, 8.137, 14.027], [-6.071, 4.076, 14.028], [-1.984, -0.01, 14.016], [-1.953, 4.083, 14.018], [-2.209, 2.029, 14.272], [-8.08, 0.228, 14.206], [-8.082, 3.761, 14.071], [-6.222, 6.101, 14.363], [-4.026, 6.097, 15.834], [-0.091, 6.168, 15.838], [-6.04, 3.674, 16.062], [-5.815, 0.364, 16.046], [-2.15, 7.747, 16.039], [-1.948, 4.447, 16.05], [-8.023, 2.038, 15.891], [-4.089, 2.108, 15.882], [-6.371, 11.613, 18.115], [-5.672, 8.711, 18.1], [-4.824, 6.435, 18.626], [-3.99, 12.21, 18.574], [-8.903, 10.508, 18.633], [-8.074, 8.135, 18.555], [-7.229, 5.768, 18.592], [-3.142, 9.838, 18.622], [-10.487, 7.54, 18.097], [-9.776, 12.783, 18.094], [-5.648, 12.95, 20.199], [-4.883, 10.537, 20.095], [-3.991, 8.139, 20.108], [-3.087, 5.739, 20.096], [-8.063, 12.212, 20.099], [-7.16, 9.801, 20.088], [-6.419, 7.392, 20.194], [-10.49, 11.468, 20.202], [-9.72, 8.868, 20.196], [-8.962, 6.462, 20.084], [-6.435, 11.392, 21.907], [-5.62, 8.95, 21.907], [-4.804, 6.508, 21.907], [-3.988, 12.206, 21.907], [-8.882, 10.578, 21.907], [-8.067, 8.136, 21.907], [-7.251, 5.695, 21.907], [-3.173, 9.764, 21.907], [-10.514, 7.322, 21.907], [-9.698, 13.02, 21.907], [-5.62, 13.02, 23.687], [-4.804, 10.578, 23.687], [-3.988, 8.136, 23.687], [-3.173, 5.695, 23.687], [-8.066, 12.206, 23.687], [-7.251, 9.764, 23.687], [-6.435, 7.322, 23.687], [-10.513, 11.392, 23.687], [-9.698, 8.95, 23.687], [-8.882, 6.508, 23.687]]}, "structure_relaxed_by_DFT": {"cell_angstrom": [[0.0, 8.139, 0.0], [-8.156, 0.0, 0.0], [0.0, 0.0, 29.187]], "elements": ["O", "O", "O", "O", "Hf", "Hf", "Hf", "Hf", "O", "O", "O", "O", "Sr", "Sr", "O", "O", "O", "O", "Sr", "Sr", "O", "O", "O", "O", "Hf", "Hf", "Hf", "Hf", "O", "O", "O", "O", "Sr", "Sr", "O", "O", "O", "O", "Sr", "Sr", "O", "O", "O", "O", "Hf", "Hf", "Hf", "Hf", "O", "O", "O", "O", "Sr", "Sr", "O", "O", "O", "O", "Sr", "Sr", "Cu", "Cu", "Cu", "Cu", "Cu", "Cu", "Cu", "Cu", "Cu", "Cu", "Cu", "Cu", "Cu", "Cu", "Cu", "Cu", "Cu", "Cu", "Cu", "Cu", "Cu", "Cu", "Cu", "Cu", "Cu", "Cu", "Cu", "Cu", "Cu", "Cu", "Cu", "Cu", "Cu", "Cu", "Cu", "Cu", "Cu", "Cu", "Cu", "Cu"], "positions_angstrom": [[-6.122, 2.038, 5.5], [-4.033, 4.129, 5.71], [-4.033, 8.087, 5.711], [-1.865, 6.107, 5.634], [-6.05, 0.064, 5.914], [-2.015, 8.111, 5.94], [-2.015, 4.103, 5.939], [-6.05, 4.012, 5.914], [-2.011, 2.037, 6.118], [-8.111, 0.047, 6.132], [-8.111, 4.029, 6.132], [-6.13, 6.108, 6.062], [-4.105, 6.106, 7.646], [-8.143, 6.106, 7.68], [-5.843, 3.756, 7.849], [-5.844, 0.319, 7.849], [-2.254, 7.852, 7.866], [-2.255, 4.36, 7.866], [-8.049, 2.038, 7.774], [-3.907, 2.037, 7.86], [-1.764, 2.035, 9.518], [-8.105, 4.385, 9.659], [-8.106, 7.824, 9.66], [-5.722, 6.105, 9.631], [-1.977, 0.008, 9.923], [-6.075, 0.005, 9.916], [-6.074, 4.066, 9.916], [-1.978, 4.063, 9.923], [-6.416, 2.035, 10.115], [-4.029, 0.302, 10.154], [-4.029, 3.768, 10.154], [-2.215, 6.104, 10.237], [-0.01, 6.111, 11.777], [-4.139, 6.091, 11.842], [-1.787, 3.738, 11.945], [-1.749, 0.331, 11.945], [-6.29, 7.832, 11.948], [-6.254, 4.392, 11.949], [-3.9, 2.034, 11.973], [-8.03, 2.031, 12.031], [-5.806, 2.031, 13.644], [-4.011, 4.308, 13.879], [-4.01, 7.849, 13.749], [-1.664, 6.101, 13.668], [-6.042, 8.137, 14.014], [-6.075, 4.075, 14.016], [-1.989, -0.012, 14.003], [-1.957, 4.084, 14.007], [-2.221, 2.029, 14.257], [-8.086, 0.228, 14.188], [-8.088, 3.767, 14.084], [-6.234, 6.1, 14.357], [-4.029, 6.091, 15.81], [-0.104, 6.165, 15.813], [-6.03, 3.662, 16.047], [-5.835, 0.386, 16.032], [-2.157, 7.735, 16.023], [-1.98, 4.469, 16.036], [-8.002, 2.026, 15.875], [-4.085, 2.106, 15.864], [-6.365, 11.642, 18.078], [-5.684, 8.689, 18.068], [-4.831, 6.425, 18.581], [-3.991, 12.208, 18.524], [-8.914, 10.504, 18.586], [-8.082, 8.134, 18.508], [-7.232, 5.777, 18.546], [-3.143, 9.841, 18.581], [-10.485, 7.549, 18.068], [-9.782, 12.776, 18.068], [-5.646, 12.954, 20.149], [-4.888, 10.533, 20.028], [-3.996, 8.136, 20.044], [-3.093, 5.741, 20.034], [-8.067, 12.212, 20.032], [-7.166, 9.804, 20.022], [-6.428, 7.385, 20.143], [-10.5, 11.461, 20.153], [-9.719, 8.874, 20.148], [-8.968, 6.459, 20.019], [-6.438, 11.391, 21.83], [-5.623, 8.949, 21.83], [-4.807, 6.507, 21.83], [-3.991, 12.205, 21.83], [-8.885, 10.577, 21.83], [-8.07, 8.135, 21.83], [-7.254, 5.693, 21.83], [-3.176, 9.763, 21.83], [-10.516, 7.321, 21.83], [-9.701, 13.019, 21.83], [-5.623, 13.019, 23.61], [-4.807, 10.577, 23.61], [-3.991, 8.135, 23.61], [-3.176, 5.693, 23.61], [-8.07, 12.205, 23.61], [-7.254, 9.763, 23.61], [-6.438, 7.321, 23.61], [-10.516, 11.391, 23.61], [-9.701, 8.949, 23.61], [-8.885, 6.507, 23.61]]}, "run_times": ["search of a film's placings with PET-MAD (100 atoms): 82 s on 16 vCPUs (AMD EPYC).", "r²SCAN+rVV10 relaxation of a slab, 5 runs (40 to 100 atoms): 20 to 881 s each on 16 vCPUs (AMD EPYC, Intel Xeon).", "r²SCAN+rVV10 levels of a slab (100 atoms): 175 s on 16 vCPUs (AMD EPYC)."]}